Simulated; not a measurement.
{"formula": "Sr4GaGe3", "space_group": "Pmm2", "property": "plasma frequency and Fermi velocity", "method": {"name": "r²SCAN", "program": "The DFT code and BoltzTraP2 26.3.1", "known_error": "In our tests on 28 metals, its plasma frequencies missed the measured ones by 13% in the median and were mostly too high, most of all in the magnets Fe and FeSn, at 1.7 and 2.6 times the measured."}, "notes": ["BoltzTraP2 interpolated the bands from 414 irreducible k-points. The sums over the Fermi surface are at 300 K, without spin–orbit coupling. The plasma frequency is Drude's, unscreened. All electrons are taken to have one mean free path λ, which isn't calculated. Correlations that make electrons heavier are left out."], "values": {"plasma_frequency_eV": 2.22, "rms_fermi_velocity_1e5_m_per_s": 4.63, "resistivity_times_mean_free_path_1e-16_ohm_m2": 49.7, "lowest_plasma_frequency_eV": 0.49, "highest_plasma_frequency_eV": 2.95, "resistivity_times_mean_free_path_along_best_axis_1e-16_ohm_m2": 28.4, "resistivity_times_mean_free_path_along_worst_axis_1e-16_ohm_m2": 809}, "structure": {"cell": {"a": 4.242, "b": 4.796, "c": 11.537}, "sites": [["Sr", "1a", 0, 0, 0], ["Sr", "1b", 0, 0.5, 0.4952], ["Sr", "1c", 0.5, 0, 0.2712], ["Sr", "1d", 0.5, 0.5, 0.7727], ["Ga", "1a", 0, 0, 0.7001], ["Ge", "1b", 0, 0.5, 0.2037], ["Ge", "1c", 0.5, 0, 0.5648], ["Ge", "1d", 0.5, 0.5, 0.0668]], "relaxed_in": "r²SCAN", "starting_structure": "a calculated one from the Alexandria database"}, "ground_state": {"method": "r²SCAN", "program": "dft", "energy_above_hull_meV_per_atom": 9, "magnetic_order": "none"}, "notes_on_the_results": {"notes": ["The plasma frequency is 2.95 eV along b, 2.42 along a and 0.49 along c, with a root mean square of 2.22. On their own k-mesh, these sums have 0.26 states per eV and atom at the Fermi level.", "The resistivity times λ is 28.4 × 10⁻¹⁶ Ω m² along b, 41.9 along a and 809 along c, with a harmonic mean of 49.7."]}, "run_times": {"this_property": ["r²SCAN single point with band energies (8 atoms, 192 k-points, bands at 70 k-points): 34 s on 4 vCPUs (AMD EPYC).", "r²SCAN single point with band energies, 4 runs (8 atoms, 192 k-points): from 11 s (bands at 168 k-points) to 19 s (bands at 320 k-points) on 16 vCPUs (AMD EPYC), summing to 63 s.", "BoltzTraP2, band interpolation and Boltzmann transport, 3 runs (8 atoms, 4 bands): from 3 s (70 irreducible k-points) to 4 s (168 irreducible k-points) on 4 vCPUs (AMD EPYC), summing to 10 s.", "Together these used 20 vCPU-minutes."]}}